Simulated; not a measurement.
{"fragment": "Si2H6", "formula": "Si2H6", "covered_by": "iPr-dad*, 1 in the cell, or 0.7 a nm²", "abbreviations": {"iPr-dad": "1,4-diisopropyl-1,4-diazabutadiene, C8H16N2"}, "face": "CoSi₂(111)", "about": "Part of a network of reactions for the thermal atomic layer deposition of CoSi2 on itself. The slab was cut from the crystal at rev-vdW-DF2's lattice (a = 5.349 Å), and is 10.7 Å thick, with its lowest 50% of atoms held and Si outermost. In rev-vdW-DF2 it had the lowest surface energy of 18 endings of 9 low-index faces that aren't polar, each in its smallest cell, at chemical potentials midway between those of the film's equilibria with its two neighbouring solids. In rev-vdW-DF2's tests of this slab with Cl, CO and an adatom, a finer k-mesh than the energies' moved an energy of adsorption by up to 0.02 eV (1.6%), a wider cell (where the site was the same) by 0.01 eV (1.2%), and more held layers by 0.09 eV (7.5%), where the percentages are of those energies' mean size.", "method": "Plane-wave PAW DFT in our DFT code. rev-vdW-DF2 made the structures and vibrations, from starts that learned potentials proposed, and r²SCAN+rVV10, optB88-vdW and RPBE are single points on those structures. optB88-vdW is close kin to rev-vdW-DF2, so their agreement shows little. RPBE has no dispersion, so it binds large fragments too weakly, to the slab and to each other. A star marks what is adsorbed. Energies are electronic, with no zero-point energy unless they say so. PET-MAD ran with D3 dispersion. The slab is Co48Si96, with its lowest 72 atoms held, in a cell of 1.49 nm² by 30 Å, with a dipole correction. Its k-mesh is 2×2 shifted for structures and 3×3 shifted for energies, which are extrapolated from a Gaussian smearing of 0.2 eV. Each energy had a search for lower electronic states. rev-vdW-DF2's also tested for a magnet, and the other methods have spin only where it found one. In a bond or a structure the slab's atoms are marked (s) and the layer's (l), and z is from the slab's highest atom under the layer alone. Atoms count as bonded within 1.22 times the sum of their covalent radii plus 0.1 Å, and hollows of different stacking aren't told apart. Wavenumbers are with the slab held still, so by the reduced mass the stretch of a bond to one of its atoms is too low, by up to about half where that atom is much the lighter. The layer is held still too, so the stretch of a heavy atom's bond to one of its light atoms can be several times too low. The layer's copies are spectators, and whatever the equation names is added to them. Every structure has that same count, which stay whole on the slab but are arranged anew, and its energy is taken against the layer alone, as its own search arranged it, which needn't be the lowest way. What is added can squeeze the spectators into the rest of a small cell, which can cost more than on a wide face at this coverage. Only a metal atom that is added, bare or in a complex, may bond to spectators, and not if one of its ligands is their like. Any other bond to one counts as another species, and so as another step. Whether such a layer would form, or last at a process's temperature, isn't tested here.", "the_layer_alone_in_rev-vdW-DF2": {"copies_by_their_bonds": {"N to 1 Co and 1 Si (×2)": 1}}, "known_errors": ["Against 9 binding energies of H, O and small molecules on Ru, Rh and Ir, derived from measurements, the mean absolute error was 0.33 eV (29% of the mean size) in rev-vdW-DF2, 0.49 (43%) in r²SCAN+rVV10, 0.33 (29%) in optB88-vdW and 0.29 (25%) in RPBE. In rev-vdW-DF2, all of them were too strong. RPBE's error is mostly that of NH₃ and two alkanes, which it binds too weakly or not at all. In rev-vdW-DF2, 7 differences between them of over 0.2 eV (0.61 on average) were 25% off, and 100% had the right sign. So rev-vdW-DF2 missed our pass mark (0.2 eV and 25%, with differences under 50% off and 85% right in sign). Trends between faces are barely tested. No measured case had a halogen, a precursor or a large ligand, or was on Mo or a compound.", "That check is of clean faces. Among spectators only two values were checked, water's binding among O on Ru and CO's barrier to burning among O on Rh (with 0.44 of a layer, against the measured 0.5), and the mean absolute error was 0.18 eV (20% of the mean size) in rev-vdW-DF2, 0.33 (37%) in r²SCAN+rVV10, 0.18 (21%) in optB88-vdW and 0.27 (30%) in RPBE. These are too few for a pass.", "A lower arrangement may exist. A fragment that is no step's reactant has seldom had such a start.", "Of 161 random states and tops on covered faces, a search twice as long from another seed found one lower by over 0.1 eV for 29 (18%), by 1.12 eV at most, and only a higher one for 25. It found one for 1 of the 2 that had none.", "In 14 random cases with no spin in the narrower cells, VASP's r²SCAN+rVV10 gave the saddles' heights over their two ends within 0.008 eV of this program's on average (1.0% of their mean size), and 0.04 eV at worst."], "search": "The learned potential PET-MAD relaxed 56 starts, and then 32 changes to the lowest. The starts brought the free molecule down onto the layer or into a hole in it, or took its poses from the clean face, so a lower form may lie behind a barrier. Another learned potential relaxed the lowest again. DFT relaxed 4 of the proposed structures.", "reaction": "Si2H6(g) → Si2H6*", "its_energy_eV": {"covered": {"rev-vdW-DF2": -0.46, "r²SCAN+rVV10": -0.44, "optB88-vdW": -0.57, "RPBE": 0.21, "range": "0.78 eV, 186% of their mean size (0.13 eV without RPBE)", "signs": "differ, but only by RPBE's"}, "clean": {"rev-vdW-DF2": -0.35, "r²SCAN+rVV10": -0.33, "optB88-vdW": -0.43, "RPBE": 0.19}}, "rise_from_the_clean_face_eV": {"rev-vdW-DF2": -0.12, "r²SCAN+rVV10": -0.11, "optB88-vdW": -0.15, "RPBE": 0.02, "range": "0.17 eV, of values near zero (0.04 eV without RPBE)", "signs": "too near zero to tell"}, "in_rev-vdW-DF2": {"bonded": "it lies clear of the slab", "bonded_on_the_clean_face": "no bond to the slab", "bonds_to_the_slab_Å": "none, and the nearest contact is 3.19 Å", "own_bonds_Å": {"Si1–H2": 1.5, "Si1–H3": 1.5, "Si1–H4": 1.49, "Si1–Si5": 2.35, "Si5–H6": 1.5, "Si5–H7": 1.49, "Si5–H8": 1.5}, "bader_charge_e": -0.06, "bader_charges_e": {"Si1": 1.93, "H2": -0.65, "H3": -0.65, "H4": -0.65, "Si5": 1.92, "H6": -0.65, "H7": -0.65, "H8": -0.65}, "work_function_eV": {"the_layer_alone": 4.18, "with_it": 4.29}, "wavenumbers_cm-1": "35 40 56 58 79 142 190 362 383 418 587 603 800 876 891 897 914 917 2117 2127 2130 2137 2147 2149", "to_the_nearest_spectators_Å": ["H3–H(l) 2.64"], "structure_Å": "Si1 0.00 0.00 3.49; H2 -0.74 -0.05 4.79; H3 0.90 -1.20 3.43; H4 -1.00 -0.08 2.38; Si5 1.28 1.97 3.44; H6 0.40 3.15 3.17; H7 2.36 1.93 2.41; H8 1.92 2.16 4.78; H(l) 2.21 -3.28 2.49"}, "notes": ["Some of the clean face's values are from a cell of another width."], "run_times": ["a search for a fragment's layers with the learned potential PET-MAD (274 atoms): 5,647 s on 16 vCPUs (AMD EPYC).", "anneals by molecular dynamics, and relaxations with a learned potential, and not DFT (170 atoms): 119 s on one shared H100.", "relaxations with a learned potential, and not DFT, 2 runs (170 to 178 atoms): 2 s each on one shared H100.", "rev-vdW-DF2 relaxation of a slab in our DFT code, 9 runs (170 to 178 atoms): 196 to 687 s each on 16 vCPUs (AMD EPYC, Intel Xeon).", "rev-vdW-DF2 single point on a slab in our DFT code, with a search for lower electronic states, 4 runs (170 to 178 atoms): 105 to 1,217 s each on 16 vCPUs (AMD EPYC, Intel Xeon).", "a search for a fragment's poses with the learned potential PET-MAD (152 atoms): 424 s on 16 vCPUs (AMD EPYC).", "a search for a fragment's poses among spectators with the learned potential PET-MAD (178 atoms): 1,014 s on 16 vCPUs (AMD EPYC).", "r²SCAN+rVV10 single point on a slab in our DFT code, with a search for lower electronic states, 2 runs (170 to 178 atoms): 313 to 487 s each on 16 vCPUs (AMD EPYC, Intel Xeon).", "optB88-vdW single point on a slab in our DFT code, with a search for lower electronic states, 2 runs (170 to 178 atoms): 134 to 367 s each on 16 vCPUs (Intel Xeon).", "RPBE single point on a slab in our DFT code, with a search for lower electronic states, 2 runs (170 to 178 atoms): 94 to 113 s each on 16 vCPUs (AMD EPYC, Intel Xeon).", "rev-vdW-DF2 force constants of an adsorbate by finite differences in our DFT code, 2 runs (178 atoms): 653 to 939 s each on 16 vCPUs (AMD EPYC, Intel Xeon)."]}